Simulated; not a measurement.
{"formula": "MoGe2", "space_group": "I4/mmm", "property": "shifts of the vibrations at Γ with pressure", "method": {"name": "harmonic modes at Γ, from force constants by perturbation theory in r²SCAN, in cells with 2% less and more volume, with the shape and atoms relaxed", "program": "The DFT code, with our own scripts for the modes and their slopes", "known_error": "In our only test on a metal, Sb, the slope was nearly twice the measured one, while in 14 insulators without moments, half of 62 measured slopes, all under 10 cm⁻¹ per GPa, were met within 0.4."}, "notes": ["A Grüneisen parameter is −d ln ν/d ln V, and a slope is that times the frequency over the bulk modulus, both at zero pressure and 0 K.", "In our tests on 20 non-magnetic metals in r²SCAN, 1.5 times the k-points along each axis changed the highest line's Grüneisen parameter by 3% or less in 18, and by 10 and 14% in the other two.", "In our tests, two codes' Grüneisen parameters differed by up to 0.15 for lines above 170 cm⁻¹, and mostly by up to 0.4 for those from 90 to 150, and none under 90 was compared.", "The k-points can move a metal's low modes far: in our tests a denser mesh raised one by half in one metal, and made a large imaginary one real in another.", "The remaining notes are on the crystal's structure and ground state.", "A real form can lie above another if it is made at high pressure or temperature. DFT can also misrank two forms, as r²SCAN puts rutile above anatase, and hcp Co above bcc."], "caution": "Some of these results are doubtful; see the notes after them.", "structure": {"cell": {"a": 3.319, "c": 8.192}, "sites": [["Mo", "2a", 0, 0, 0], ["Ge", "4e", 0, 0, 0.3384]], "relaxed_in": "r²SCAN", "starting_structure": "a calculated one from the Materials Project"}, "values": {"highest_mode_slope_cm-1_per_GPa": 2.1, "highest_mode_gruneisen_parameter": 1.39, "least_gruneisen_parameter_of_modes_from_50_cm-1": 1.39, "modes": [{"frequency_cm-1": 186, "symmetry": "Eu", "allowed_in": "infrared", "gruneisen_parameter": 2.37, "slope_cm-1_per_GPa": 2.5, "kinetic_energy_and_motion": "Mo 60%, Ge 40%; stretches Mo–Ge"}, {"frequency_cm-1": 189, "symmetry": "Eg", "allowed_in": "Raman", "gruneisen_parameter": 2.11, "slope_cm-1_per_GPa": 2.3, "kinetic_energy_and_motion": "Ge 100%; stretches Ge–Ge"}, {"frequency_cm-1": 206, "symmetry": "A2u", "allowed_in": "infrared", "gruneisen_parameter": 2.57, "slope_cm-1_per_GPa": 3.0, "kinetic_energy_and_motion": "Mo 60%, Ge 40%; stretches Mo–Ge"}, {"frequency_cm-1": 265, "symmetry": "A1g", "allowed_in": "Raman", "gruneisen_parameter": 1.39, "slope_cm-1_per_GPa": 2.1, "kinetic_energy_and_motion": "Ge 100%; stretches Ge–Ge"}], "bulk_modulus_GPa": 176, "percent_change_of_axes_for_1_percent_of_volume": {"a": 0.34, "c": 0.33}}, "ground_state": {"method": "r²SCAN", "program": "dft", "energy_above_hull_meV_per_atom": 47, "magnetic_order": "none"}, "notes_on_the_results": {"notes": ["If it's really a metal, free electrons largely hide the infrared lines.", "A separate calculation of its harmonic spectrum, by frozen waves, found no imaginary mode at its own wavevectors.", "The remaining notes are on the crystal's structure and ground state.", "The crystal lies 47 meV per atom above another structure of this formula, a measured one (COD 1528384) in space group Pnma."]}, "run_times": {"this_property": ["r²SCAN relaxation in a fixed cell, 5 runs (3 atoms, 4,608 k-points): from 7 s (1 step) to 10 s (3 steps) on 16 vCPUs (AMD EPYC), summing to 43 s.", "r²SCAN DFPT Γ-point phonons with their ground state, 3 runs (3 atoms, 4,608 k-points): 1.9 to 2.2 min each on 16 vCPUs (AMD EPYC), summing to 6.1 min.", "Together these used 1.8 vCPU-hours."]}}